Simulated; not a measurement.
{"formula": "KSrP", "space_group": "Pnma", "property": "effective masses", "method": {"name": "r²SCAN+rVV10 without spin–orbit coupling or phonons, as the bare bands' conductivity masses, averaged over each edge's carriers at 300 K", "program": "The DFT code and BoltzTraP2 26.3.1", "known_error": "We have no test on bands as narrow as its holes', whose masses depend strongly on the functional, and whose real carriers often hop as small polarons, while in our tests the electrons' masses of 12 semiconductors were 8% off HSE06's."}, "notes": ["A carrier's mass is the harmonic mean over directions.", "The distance to the next band is the least at one k-point, among the states within 0.1 eV of the edge.", "Coordinates of k are in the reciprocal axes of the conventional cell.", "The remaining notes are on the crystal's structure and ground state.", "The gap in r²SCAN+rVV10 is typically 20 to 30% too narrow, by our tests."], "caution": "The crystal's structure or ground state is in some doubt; see the notes after the results.", "values": {"electron_mass_mₑ": 0.27, "electron_masses_by_direction_mₑ": {"along a": 0.26, "along b": 0.27, "along c": 0.28}, "electron_density_of_states_mass_mₑ": 0.26, "effective_density_of_conduction_states_at_300_K_per_cm3": 3.4e+18, "conduction_bottom_at": "Γ", "distance_to_the_next_conduction_band_eV": 0.28, "hole_mass_mₑ": 5.9, "hole_masses_by_direction_mₑ": {"along b": 4.7, "along a": 6.1, "along c": 7.6}, "hole_density_of_states_mass_mₑ": 8.8, "effective_density_of_valence_states_at_300_K_per_cm3": 6.5e+20, "valence_top_at": "near k = (0, 0.47, 0)", "distance_to_the_next_valence_band_eV": 0.0}, "structure": {"cell": {"a": 10.328, "b": 5.214, "c": 7.466}, "sites": [["K", "4c", 0.0973, 0.25, 0.0407], ["Sr", "4c", 0.139, 0.25, 0.534], ["P", "4c", 0.3674, 0.25, 0.8031]], "relaxed_in": "r²SCAN+rVV10", "starting_structure": "a calculated one from the Alexandria database"}, "ground_state": {"method": "r²SCAN+rVV10", "program": "dft", "energy_above_hull_meV_per_atom": 27, "magnetic_order": "none"}, "notes_on_the_results": {"notes": ["The remaining notes are on the crystal's structure and ground state.", "The crystal lies 27 meV per atom above another structure of this formula, one from OQMD in space group Pnma too but with its atoms arranged differently."]}, "run_times": {"this_property": ["r²SCAN+rVV10 single point with band energies, 6 runs (12 atoms, 45 k-points): from 7 s (bands at 36 k-points) to 19 s (bands at 320 k-points) on 16 vCPUs, summing to 70 s.", "r²SCAN+rVV10 single point with band energies (12 atoms, 45 k-points, bands at 1 k-point): 12 s on 4 vCPUs (Intel Xeon).", "BoltzTraP2, band interpolation and Boltzmann transport (12 atoms, 10 bands, 529 irreducible k-points): 16 s on 4 vCPUs (AMD EPYC).", "Together these used 21 vCPU-minutes."]}}